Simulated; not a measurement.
{"formula": "Sr2CaWO6", "space_group": "P2_1/c", "property": "point defect", "of": {"defect": "Sr vacancy"}, "method": {"name": "r²SCAN supercell at one k-point, searched from several starting structures in PBEsol, corrected for its size, and set against HSE06's band edges", "program": "VASP 6.6.1, with our DFT code for the band edges and the permittivity, and pydefect 0.10.1 for the correction", "known_error": "This sort of defect wasn't checked systematically, but donors' levels deeper than 0.1 eV were 0.4 eV from measured ones on average, and anion vacancies' 0.6 eV, and localised holes were up to 0.8 eV too deep; formation energies were 0.5 eV off for Schottky and Frenkel pairs, nearly all in halides, and a like calculation of neutral oxygen vacancies was 0.8 eV off."}, "notes": ["Charges from +2 to −2 were calculated, in a supercell of 80 atoms whose images lie 11.5 Å apart. There, at one mean-value k-point, away from Γ, VASP relaxed 51 defect structures with PBEsol, and then, with r²SCAN, the best at each charge that the defect held. A relaxation stops, often at its first step in the second functional, once it is predicted to gain under 4 meV more in the first or 8 meV in the second, and that gain is counted. One that runs out of steps may have up to 50 meV left. The size correction (after Kumagai and Oba) uses a static permittivity of 19 to 21 by axis.", "The remaining notes are on the crystal's structure and ground state.", "In a wide-gap oxide of Ti, V, Nb, Ta, Mo or W, the gap in r²SCAN is typically 0 to 15% below the measured edge of absorption, by our tests."], "caution": "Some of these results are doubtful; see the notes after them.", "structure": {"cell": {"a": 5.759, "b": 5.876, "c": 10.026, "beta": 125.22}, "sites": [["Sr", "4e", 0.2391, 0.0426, 0.7485], ["Ca", "2a", 0, 0, 0], ["W", "2d", 0.5, 0, 0.5], ["O", "4e", 0.1918, 0.1874, 0.4602], ["O", "4e", 0.2691, 0.7325, 0.4524], ["O", "4e", 0.3557, 0.0271, 0.2733]], "relaxed_in": "r²SCAN", "starting_structure": "a measured one from the Crystallography Open Database"}, "values": {"host_band_gap_eV": 4.63, "stable_charges": null, "transition_levels": [{"charges": "+2/+1", "above_valence_band_eV": 0.85, "below_conduction_band_eV": 3.77}, {"charges": "+1/0", "above_valence_band_eV": null, "below_conduction_band_eV": null}, {"charges": "0/-1", "above_valence_band_eV": null, "below_conduction_band_eV": null}, {"charges": "-1/-2", "above_valence_band_eV": 1.59, "below_conduction_band_eV": 3.04, "kind": "hole localised at the defect"}], "formation_energy_with_fermi_level_at_valence_band_top_eV": {"+2": 1.15, "+1": 2.01, "0": null, "-1": 4.69, "-2": 6.27}, "formation_energy_with_fermi_level_in_mid_gap_eV": 1.65, "growth_for_these_energies": {"favours_the_defect": "most", "chemical_potentials_from_elements_at_0_K_eV": {"Sr": -5.52}, "in_equilibrium_with": ["O₂ gas at 1000 K and 1 bar", "solid Ca₃WO₆ from the Materials Project", "solid SrWO₄ from the Materials Project"]}, "opposite_growth": {"chemical_potentials_from_elements_at_0_K_eV": {"Sr": -1.87}, "in_equilibrium_with": ["elemental W", "solid CaO from the Materials Project", "solid SrO from the Materials Project"], "adds_to_formation_energy_eV": 3.65}, "unpaired_electrons": {"+2": 2, "+1": 1, "0": 0, "-1": 1, "-2": 0}, "capture_of_a_carrier": {"charge_before": -1, "captures": "electron", "zero_phonon_line_eV": 3.04, "relaxation_energy_eV": 1.62, "mean_phonon_energy_meV": 54, "huang_rhys_factor": 29.9, "classical_barrier_to_nonradiative_capture_eV": 0.31, "emission_peak_if_radiative_eV": 1.43, "emission_width_at_300_K_eV": 0.79}}, "ground_state": {"method": "r²SCAN", "program": "our DFT code", "energy_above_hull_meV_per_atom": 0, "magnetic_order": "none"}, "notes_on_the_results": {"notes": ["Aligned by the mean electrostatic potential, HSE06's valence-band top lies 0.75 eV below r²SCAN's, and its conduction-band bottom 0.39 eV above r²SCAN's, whose gap is 3.49 eV with the supercell's settings. These values leave out spin–orbit coupling, which narrows the ground state's gap by 0.04 eV. Unless it is said below, a deep level stays put while those edges move, so its depth changes by that edge's shift.", "At the level (−1/−2) the hole is localised on a pair of O that were 2.64 Å apart. Its energy is taken from the orbital that it empties, in the distorted cell with that orbital filled, since r²SCAN would spread it out, and moves with the valence-band top from r²SCAN to HSE06.", "At a charge of −2, its 8 nearest O (at first 2.50 to 2.91 Å away) move about 0.15 Å outwards. At a charge of +1, with one unpaired electron and 94% of the atoms' spin on two O, one O atom nearby moves 1.4 Å, and then has 1 O at 1.34 Å. At a charge of +2, with two unpaired electrons and 93% of the atoms' spin on two O, one O atom nearby moves 1.9 Å towards the site, and then has 1 O at 1.23 Å, while one other O atom moves 1.4 Å towards the site. At a charge of −1 the defect has the localised hole. It is shared by two O, which close from 2.64 to 2.24 Å and hold 52% and 38% of its orbital.", "At a charge of 0 it or the atoms near it can rearrange, but the best such structure that was found misses being stable by 0.54 eV where it comes nearest: one O atom nearby moves 1.0 Å, and then has 1 O at 1.54 Å, while 2 other O atoms move 0.6 to 0.9 Å.", "At a charge of −1 the defect can capture an electron from the conduction-band bottom, which frees 3.04 eV. The atoms then move, by 4.2 amu^½ Å in mass-weighted distance, and give 1.62 eV to phonons, so the emission peaks at 1.43 eV. Of that relaxation, 0.40 eV is the correction for the cell's size, mostly for the ions' polarisation beyond it. The motion and its forces are only those within the cell. By the forces that set off that motion, the phonons' mean energy is 54 meV, and so the Huang–Rhys factor is 30. That makes the band 0.70 eV wide at half its height in the cold, and 0.79 eV at 300 K. The two states' parabolas cross 0.31 eV up, which is the classical barrier to capture without light. Any error in HSE06's gap passes into these energies. Stiff modes rule the phonons' mean energy, so the Huang–Rhys factor is a lower bound. The electron is taken from its band's edge, though by this method it first traps itself in this crystal, by 0.39 eV, which would lower the zero-phonon line by as much. In our tests in GaN, this method's emission peaks were 0.15 to 0.9 eV too low.", "At a charge of +2 at least one starting structure didn't settle, or rearranged the whole cell, and is left out. At a charge of 0 or above, the vacancy's holes can bond the anions around it in many ways. So further starting structures brought those anions together, or moved one towards the empty site. The most promising new structures, if any, were also relaxed in r²SCAN, and count where it finds them clearly lower. A still lower one isn't ruled out.", "The closed shell at a charge of 0 came out unstable beside a stable open one, from whose structure it wasn't started. So a lower form or spin of it may have been missed, and its energy and levels aren't settled. With the Fermi level at the valence-band top, Ca on Sr's site and a distant vacancy of Ca together cost 4.1 eV less, so there this vacancy may turn into such a pair. By this method a hole also traps itself in the perfect crystal, by 0.88 eV, so no more than the rest of its depth binds it to the defect.", "These numbers aren't settled, and are only for information. The charges that came out stable are +2, +1, −1 and −2. With the Fermi level at the valence-band top, the formation energy came out at 3.89 eV at a charge of 0. Counted from the valence-band top, the runs put the level (+1/−1) at 1.34 eV.", "O₂ is taken as no richer than at 1000 K and 1 bar, and all else is at 0 K. With the Fermi level less than 1.49 eV below the conduction-band bottom its energy is below zero, so it would form until it had pushed the Fermi level back.", "By this method, the last hole at a charge of +2 is bound hardly more deeply, if at all, than one that traps itself in the perfect crystal, which gains 0.88 eV with its self-interaction avoided. So it may belong or pass to the host, and that charge may not be stable. Each charge's spin was chosen at a k-point that splits degenerate levels, and in PBEsol unless another came close there, so a higher one may be the true one. Only the nearest neighbours are listed, so longer bonds may be left out. In such a compound of W, HSE06's gap may be too wide as well as too narrow, and the levels' depths err with it. The edges' error also passes into the formation energies of charged states, and of those with a shallow or localised carrier."]}, "run_times": {"this_property": ["Our DFT code, r²SCAN single point (20 atoms, 36 k-points): 10 s on 4 vCPUs (Intel Xeon).", "Our DFT code, HSE06 single point with band energies (20 atoms, 24 k-points, bands at 5 k-points): 2.0 min on 16 vCPUs (AMD EPYC).", "Our DFT code, r²SCAN single point with band energies (20 atoms, 64 k-points, bands at 4 k-points): 17 s on 4 vCPUs (AMD EPYC).", "Our DFT code, r²SCAN DFPT Γ-point phonons, permittivity and Born charges with their ground state (20 atoms, 36 k-points, further k-points of its own for the field's response): 57 s on 16 vCPUs (AMD EPYC).", "pydefect, finite-size charge corrections, 40 runs: 2 to 4 s each on 4 vCPUs, summing to 1.7 min.", "Its runs, timed or not, include those on the perfect crystal, and any on an element, but not those behind its hull of competing phases."]}}